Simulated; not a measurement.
{"formula": "Na2MgB4N4H20", "space_group": "I4_1/a", "property": "relaxed structure and formation energy", "method": {"name": "r²SCAN", "program": "dft", "known_error": "On compounds other than oxides and halides in our tests, it missed measured formation enthalpies by 0.06 eV per atom and volumes by 1.6% on average. Its competing phases and elements may have used one too. Put on one zero, their energies agreed within 0.13 meV per atom in nine of ten, but about one magnetic run in fifty ended in another state."}, "notes": ["The hull is built from a list of measured and predicted phases of these elements, in the same method. Most of those were relaxed by a learned potential and then loosely by DFT, which in a few left the potential's cell as it was.", "The formation energy leaves out zero-point energy, which matters with so much hydrogen, and in our tests those of compounds rich in N–H bonds lay 0.06 to 0.19 eV per atom below their measured enthalpies.", "A label such as H1 counts that element's sites, in the structure's order.", "The formation energy is relative to bcc Na, hcp Mg, α-rhombohedral B, N₂ molecules and H₂ molecules.", "Our list of phases has no other structure of this formula, so none was compared.", "The gap in r²SCAN is typically 20 to 30% too narrow, by our tests."], "values": {"formation_energy_eV_per_atom": -0.422, "energy_above_hull_meV_per_atom": 37, "cohesive_energy_eV_per_atom": 3.47, "band_gap_eV": 5.6, "gap_is_direct": false, "least_direct_gap_eV": 5.65, "density_g_per_cm3": 1.17, "volume_Å3_per_atom": 8.7, "magnetic_order": "none", "dimensions_of_bonding": 3, "is_polar": false, "nearest_neighbours_Å": {"N–H": 1.02, "B–H": 1.23, "Mg–N": 2.08, "Na–H": 2.3}, "neighbours": {"Na": "8 H (6 at 2.30 to 2.42 and 2 at 2.75 Å)", "Mg": "4 N at 2.08 Å [MgN₄ tetrahedron]", "B": "3 H at 1.23 Å and 1 N at 1.56 Å", "N": "2 H at 1.02 Å (105° apart), 1 B at 1.56 Å and 1 Mg at 2.08 Å", "H1": "1 B at 1.23 Å and 1 Na at 2.75 Å", "H2": "1 N at 1.02 Å, facing 1 N at 2.63 Å (N–H···N 127°)", "H3": "1 B at 1.23 Å and 1 Na at 2.42 Å", "H4": "1 B at 1.23 Å and 2 Na at 2.30 and 2.41 Å", "H5": "1 N at 1.02 Å"}, "shortest_distances_of_other_pairs_Å": {"Na–B": 2.85}, "lowest_mixture_of_other_formulas": [{"formula": "NaBH4", "space_group": "P4_2/nmc", "share_of_atoms": 0.387, "formation_energy_eV_per_atom": -0.383, "structure_is_from": "the Materials Project"}, {"formula": "H2", "share_of_atoms": 0.258}, {"formula": "Mg(NH2)2", "space_group": "I4_1/acd", "share_of_atoms": 0.226, "formation_energy_eV_per_atom": -0.589}, {"formula": "BN", "space_group": "P6_3/mmc", "share_of_atoms": 0.129, "formation_energy_eV_per_atom": -1.379, "structure_is_from": "the Materials Project"}], "energy_above_that_mixture_meV_per_atom": 37}, "measured": ["Measured at 298 K: a = 9.413 Å and c = 12.722 Å (Chua et al., Chemistry of Materials, 2012; COD 4001685). The relaxed volume is 4.2% smaller. In the measured cell, the relaxed fractional coordinates put every atom but H within 0.08 Å of its measured place, and every H within 0.22 Å. A measured place of H is often rough, above all where it was found with X-rays, which hardly see H and put it too near the atom that it is bonded to.", "Measured: volume 9.08 Å³/atom (298 K, diffraction)."], "structure": {"origin_choice": 2, "cell": {"a": 9.368, "c": 12.299}, "sites": [["Na", "8c", 0, 0, 0], ["Mg", "4b", 0, 0.25, 0.625], ["B", "16f", 0.0444, 0.0049, 0.2288], ["N", "16f", 0.1302, 0.3769, 0.7221], ["H", "16f", -0.0115, 0.4081, 0.2992], ["H", "16f", 0.0675, 0.0831, 0.4646], ["H", "16f", 0.0653, 0.0417, 0.8122], ["H", "16f", 0.1126, 0.0684, 0.158], ["H", "16f", 0.1612, 0.0302, 0.5667]], "relaxed_in": "r²SCAN", "before_relaxation": {"source": "a measured one from the Crystallography Open Database", "space_group": "I4_1/a", "origin_choice": 2, "cell": {"a": 9.413, "c": 12.722}, "sites": [["Na", "8c", 0, 0, 0], ["Mg", "4b", 0, 0.25, 0.625], ["B", "16f", 0.0401, 0.0071, 0.2308], ["N", "16f", 0.1273, 0.3835, 0.7187], ["H", "16f", 0.0113, 0.413, 0.2979], ["H", "16f", 0.0692, 0.0816, 0.4736], ["H", "16f", 0.0713, 0.0357, 0.8097], ["H", "16f", 0.1112, 0.0753, 0.1665], ["H", "16f", 0.1727, 0.031, 0.5642]]}}, "notes_on_the_results": {"notes": ["DFT reaches this structure both by itself and after a learned potential has taken the relaxation's first steps. No distortion of lower symmetry was looked for, except any that an order of spins or orbitals brings, so the crystal may be unstable against one.", "The relaxed crystal is itself among the listed phases, one from the Materials Project, and the Materials Project or the COD lists a sample in its space group.", "No moments survive from a start with parallel spins.", "The band gap is indirect, from a point near k = (0.04, 0.47, 0) to Γ. The least direct gap lies at Γ. Here k is in the reciprocal axes of the conventional cell."]}, "run_times": {"relaxation_and_ground_state": ["The learned potential PET-MAD, first guess at the structure, which DFT may not use (62 atoms): 20 s on 4 vCPUs (AMD EPYC).", "r²SCAN single point, 3 runs (62 atoms): from 7 s (4×4×4 k-mesh) to 11 s (16 k-points, spin-polarised) on 16 vCPUs (AMD EPYC), summing to 27 s.", "r²SCAN relaxation, 2 runs (62 atoms, 16 k-points, 7 steps): 11 to 13 s each on 16 vCPUs (AMD EPYC).", "r²SCAN single point with band energies, 2 runs (62 atoms, 16 k-points): 7 s (bands at 13 k-points) and 11 s (bands at 45 k-points) on 16 vCPUs (AMD EPYC).", "Together these used 20 vCPU-minutes."]}}